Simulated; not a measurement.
{"formula": "CuScF5", "space_group": "C2/c", "property": "band gap", "method": {"name": "HSE06, without phonons or spin–orbit coupling", "program": "dft", "known_error": "In our tests on 44 magnetic insulators of 3d metals, HSE06 missed the measured gap, mostly an edge of absorption, by 0.7 eV on average, and was usually too wide."}, "notes": ["Excitations within a partly filled d shell can absorb light far below this gap.", "Coordinates of k are in the reciprocal axes of the conventional cell.", "The remaining notes are on the crystal's structure and ground state.", "r²SCAN can choose the wrong magnetic order, or give one to a crystal that really has none."], "values": {"band_gap_eV": 5.15, "gap_type": "direct", "valence_top_at": "zone-boundary point k = (0.5, 0.5, 0)", "conduction_bottom_at": "zone-boundary point k = (0.5, 0.5, 0)", "least_direct_gap_eV": 5.15, "sizes_of_the_largest_moments_within_atomic_spheres_μB": {"Cu": 0.83}}, "structure": {"cell": {"a": 8.229, "b": 6.948, "c": 6.753, "beta": 111.52}, "sites": [["Cu", "4a", 0, 0, 0], ["Sc", "4e", 0, 0.445, 0.25], ["F", "4e", 0, 0.1321, 0.25], ["F", "8f", 0.015, 0.3335, 0.9582], ["F", "8f", 0.2394, 0.0494, 0.6353]], "relaxed_in": "r²SCAN", "starting_structure": "a calculated one from the Alexandria database"}, "ground_state": {"method": "r²SCAN", "program": "dft", "energy_above_hull_meV_per_atom": 33, "band_gap_eV": 1.75, "magnetic_order": "antiferromagnetic"}, "run_times": {"this_property": ["HSE06 single point with band energies (14 atoms, 45 k-points, bands at 11 k-points, spin-polarised): 47 s on 16 vCPUs (AMD EPYC)."]}}